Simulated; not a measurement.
{"capacitor": "A film of tetragonal (P4mm) BaTiO₃ (001), 16 cation planes thick, ending in TiO₂ below and BaO above, at the polar bulk's lattice, between Pd(001) electrodes", "model": "It's a periodic stack at 0 K, which starts as one domain with abrupt, coherent interfaces, though the search may move their outermost anions. One slab of the electrode joins the film's top to the next image's bottom, which shorts the capacitor. The cell's area is 15.7 Å², each plane has 1 of the film's cations, and the electrodes are strained onto it. All but three planes at each face of the film move sideways as one, so in its middle the octahedra can't tilt, nor the film polarise in its plane. Each electrode is centred on the fourfold axis of a simple perovskite's cell, and the stack is held to whatever symmetry it has.", "method": "Plane-wave PAW DFT in VASP 6.6.1 at 520 eV, with 9 irreducible k-points, Gaussian smearing of 0.15 eV and no spin. For each face the learned potential PET-MAD proposed structures, from the registries that keep a simple perovskite's fourfold axis, at one orientation of the electrode. Where it found several low ones, they were ranked by three DFT steps each, in a film of 9 cation planes whose middle was held as in the bulk. The whole stack's atoms and its third cell vector were then relaxed in r²SCAN+rVV10, with PET-MAD proposing the steps. Every other method is a single point on that structure. A barrier is the distance from the Fermi level to the film's band edge, extrapolated to its outermost cations along the straight line of the electrostatic potential at its middle's atoms, whose slope is the field. In a polar (001) fluorite that line is fitted with a tail from each face, which falls to 31% a plane, so its field is the one that the middle would have without the faces' distortions. r²SCAN+rVV10's edges are those of a crystal that repeats the film's middle, on a Γ-centred mesh and without spin–orbit coupling. Each other method's edges are those, moved by its difference from r²SCAN+rVV10 in the bulk. r²SCAN+rVV10, PBEsol, LDA and RPBE, whose gaps are too small, are each self-consistent in the whole stack, as is TASK, whose gap is wider. The values with HSE06's edges keep r²SCAN+rVV10's potential and Fermi level in the stack. The polarisation is the Berry phase of the crystal that repeats the middle, and the displacement field adds the electrons' response to the film's field, by PBEsol's optical permittivity. A layer's offset is null where it lacks a fifth or more of the bulk's anions. A contact is a pair within 1.2 times the sum of its covalent radii, and isn't a bond where anions lie between two metals.", "known_errors": "These ideal interfaces miss our marks against measured ones, which are rough, oxidised and full of defects. Our 52 barriers with HSE06's edges are a mean of 0.6 eV (28%) off, counting three that we couldn't calculate as wholly wrong, and their changes between electrodes 0.47 eV (94%), with 71% of signs right. In GaN the Fermi level always came out too near the valence band, by up to 1.2 eV. In our own tests, HSE06 in the whole stack differed from its edges alone by a mean of 0.15 eV, and by up to 0.7 (25%). An electrode twice as thick moved two stacks' barriers by up to 0.07 eV (3%), and Quantum ESPRESSO matched VASP's PBEsol barriers to a mean of 0.01 eV (under 1%). The barriers' changes on switching also miss our mark. Eight are a mean of 0.7 eV (130%) from measured ones, which is worse than guessing no change. SrRuO₃'s screening length on BaTiO₃ is 2.1 and 3.4 times two measured ones. An electrode twice as thick moved two stacks' changes by 0.05 eV (14 and 10%). Faces of nearly the same energy can have very different barriers, and the search can miss a lower one. Between HfO₂, Hf₀.₅Zr₀.₅O₂ and ZrO₂ on one electrode, beyond the usual shift between those films, 30% of the barriers differed by over 0.25 eV (14% of their mean), and the worst by 2.5 eV, which can reverse the change on switching. So such a difference may come from the face that was found, and not from the film or electrode.", "numerical_checks": {"polarised_upwards": "The relaxation took 6 DFT points, and left a largest force of 0.016 eV/Å. A single point with spin ended with moments of up to 0.46 µB, on Pd, and an energy 0.154 eV a cell lower. A finer k-mesh moves PBEsol's barriers by up to 0.010 eV (0.5% of its gap), and the voltage across the film from 0.171 to 0.177 V (by 4%). Spin moves r²SCAN+rVV10's barriers by up to 0.040 eV (1.8% of its gap), and the voltage across the film from 0.165 to 0.123 V (by 26%).", "polarised_downwards": "The relaxation took 7 DFT points, and left a largest force of 0.012 eV/Å. A single point with spin ended with moments of up to 0.46 µB, on Pd, and an energy 0.152 eV a cell lower. A finer k-mesh moves PBEsol's barriers by up to 0.008 eV (0.4% of its gap), and the voltage across the film from 0.152 to 0.156 V (by 2%). Spin moves r²SCAN+rVV10's barriers by up to 0.036 eV (1.6% of its gap), and the voltage across the film from 0.138 to 0.099 V (by 28%)."}, "doubts": ["Some of these results are doubtful; see the notes after them."], "the_film's_bulk": {"lattice": "stress-free", "atoms_in_its_cell": 5, "that_cell's_r²SCAN+rVV10_edges_A": [3.965, 3.965, 4.061], "angles_deg": [90.0, 90.0, 90.0], "gaps_eV": {"r²SCAN+rVV10": 2.23, "PBEsol": 1.83, "LDA": 1.78, "RPBE": 1.91, "TASK": 2.62, "HSE06": 3.33}, "the_polar_phase's_r²SCAN+rVV10_polarisation_across_the_film_uC_per_cm2": 34.4, "its_PBEsol_optical_permittivity": 5.65}, "the_electrodes": {"crystal": "fcc Pd", "face": "Pd(001)", "r²SCAN+rVV10_bulk_a_b_c_A": [3.899, 3.899, 3.899], "principal_strains_to_fit_the_film_percent": [1.7, 1.7], "atomic_planes": 5, "atoms_in_its_first_plane": {"Pd": 2}}, "polarised_upwards": {"outcome": "It stays polar, with 103% of the bulk's polarisation across its middle.", "between_the_outermost_cation_planes_A": 30.42, "barriers_at_the_bottom_and_top_eV": {"HSE06's edges on r²SCAN+rVV10's line-up": {"for_electrons": [0.95, 1.12], "for_holes": [2.38, 2.22]}, "r²SCAN+rVV10": {"for_electrons": [0.56, 0.73], "for_holes": [1.67, 1.5]}, "PBEsol": {"for_electrons": [0.42, 0.6], "for_holes": [1.4, 1.23]}, "LDA": {"for_electrons": [0.39, 0.53], "for_holes": [1.39, 1.25]}, "RPBE": {"for_electrons": [0.47, 0.63], "for_holes": [1.44, 1.28]}, "TASK": {"for_electrons": [0.74, 0.84], "for_holes": [1.89, 1.79]}, "PBEsol_on_a_finer_k-mesh": {"for_electrons": [0.43, 0.61], "for_holes": [1.4, 1.22]}, "r²SCAN+rVV10_with_spin": {"for_electrons": [0.6, 0.72], "for_holes": [1.63, 1.5]}}, "upward_field_in_the_film_MV_per_cm": {"r²SCAN+rVV10": 0.5, "PBEsol": 0.6, "LDA": 0.4, "RPBE": 0.5, "TASK": 0.3}, "r²SCAN+rVV10_in_the_middle": {"upward_polarisation_of_its_structure_at_no_field_uC_per_cm2": 35.6, "upward_displacement_field_uC_per_cm2": 35.8, "strain_across_the_film_percent": 0.2}, "r²SCAN+rVV10_cation_planes_from_the_bottom": {"height_A": [0.0, 1.95, 4.06, 6.02, 8.11, 10.08, 12.18, 14.15, 16.25, 18.22, 20.32, 22.28, 24.38, 26.35, 28.47, 30.42], "cations'_offset_above_their_layer's_anions_A": [0.11, 0.12, 0.15, 0.13, 0.15, 0.13, 0.15, 0.13, 0.15, 0.13, 0.15, 0.13, 0.15, 0.14, 0.14, 0.15], "that_offset_in_the_bulk_A": [0.14, 0.13, 0.14, 0.13, 0.14, 0.13, 0.14, 0.13, 0.14, 0.13, 0.14, 0.13, 0.14, 0.13, 0.14, 0.13], "states_at_the_Fermi_level_per_eV_and_cation": [0.097, 0.01, 0.0055, 0.00022, 0.00017, 3.6e-06, 8.7e-06, 1.2e-07, 2e-06, 4.2e-08, 3.1e-05, 1.8e-06, 0.00046, 0.00011, 0.01, 0.018], "cations'_mean_Bader_charge_e": [2.19, 1.57, 2.28, 1.56, 2.29, 1.56, 2.28, 1.56, 2.28, 1.56, 2.29, 1.56, 2.28, 1.57, 2.27, 1.51]}, "r²SCAN+rVV10_interfaces": {"bottom": {"outermost_cations_to_the_electrode's_first_plane_A": 2.22, "that_plane's_buckling_A": 0.0, "outermost_non-metals'_heights_beyond_those_cations_A": {"O": [0.1, 0.11]}, "contacts_from_the_film_to_the_electrode": [{"pair": "O–Pd", "per_nm2": 12.7, "shortest_and_mean_A": [2.12, 2.12]}, {"pair": "Ti–Pd", "per_nm2": 25.4, "shortest_and_mean_A": [2.98, 2.98]}], "Bader_charge_of_the_electrode's_nearer_half_e_per_nm2": 0.81, "outermost_non-metals'_mean_Bader_charges_e": {"O": -1.17}, "search": "Of 4 structures relaxed on PET-MAD, no other was distinct and low enough to try in DFT."}, "top": {"outermost_cations_to_the_electrode's_first_plane_A": 2.91, "that_plane's_buckling_A": 0.14, "outermost_non-metals'_heights_beyond_those_cations_A": {"O": [-0.15]}, "contacts_from_the_film_to_the_electrode": [{"pair": "Ba–Pd", "per_nm2": 31.8, "shortest_and_mean_A": [2.98, 3.79]}], "Bader_charge_of_the_electrode's_nearer_half_e_per_nm2": -1.44, "outermost_non-metals'_mean_Bader_charges_e": {"O": -1.23}, "search": "PET-MAD relaxed 4 structures, and DFT tried 2. In J/m² over the chosen one, as the mean of both polarities, they had 0.00, 0.37 in r²SCAN+rVV10, roughly, and 0.00, 0.16 on PET-MAD."}}, "r²SCAN+rVV10_structure": {"formula": "Ti8O24Ba8Pd10", "cell_A": [[3.965, 0.0, 0.0], [0.0, 3.965, 0.0], [0.0, 1.983, 43.166]], "atoms_x_y_z_A": "Pd 1.98 1.98 -4.17; Pd 3.97 3.97 -4.16; Pd 1.98 3.97 -2.22; Pd 3.97 1.98 -2.22; O 1.98 3.97 -0.11; O 3.97 1.98 -0.10; Ti 1.98 1.98 0.00; O 1.98 1.98 1.83; Ba 3.97 3.97 1.95; O 1.98 0.00 3.91; O 3.97 1.98 3.91; Ti 1.98 1.98 4.06; O 1.98 1.98 5.89; Ba 3.97 0.00 6.02; O 1.98 3.97 7.97; O 3.97 1.98 7.97; Ti 1.98 1.98 8.11; O 1.98 1.98 9.95; Ba 3.97 3.97 10.08; O 1.98 0.00 12.03; O 3.97 1.98 12.03; Ti 1.98 1.98 12.18; O 1.98 1.98 14.01; Ba 3.97 3.97 14.15; O 1.98 3.97 16.10; O 3.97 1.98 16.11; Ti 1.98 1.98 16.25; O 1.98 1.98 18.08; Ba 3.97 3.97 18.22; O 1.98 0.00 20.17; O 3.97 1.98 20.17; Ti 1.98 1.98 20.32; O 1.98 1.98 22.15; Ba 3.97 0.00 22.28; O 1.98 3.97 24.24; O 3.97 1.98 24.24; Ti 1.98 1.98 24.38; O 1.98 1.98 26.21; Ba 3.97 3.97 26.35; O 1.98 0.00 28.33; O 3.97 1.98 28.33; Ti 1.98 1.98 28.47; O 1.98 1.98 30.27; Ba 3.97 3.97 30.42; Pd 1.98 1.98 33.26; Pd 3.97 3.97 33.40; Pd 1.98 0.00 35.22; Pd 3.97 1.98 35.22; Pd 1.98 1.98 37.11; Pd 3.97 0.00 37.11"}}, "polarised_downwards": {"outcome": "Its polarisation reversed.", "between_the_outermost_cation_planes_A": 30.41, "barriers_at_the_bottom_and_top_eV": {"HSE06's edges on r²SCAN+rVV10's line-up": {"for_electrons": [0.97, 1.1], "for_holes": [2.37, 2.23]}, "r²SCAN+rVV10": {"for_electrons": [0.58, 0.71], "for_holes": [1.65, 1.52]}, "PBEsol": {"for_electrons": [0.43, 0.58], "for_holes": [1.4, 1.24]}, "LDA": {"for_electrons": [0.4, 0.52], "for_holes": [1.38, 1.26]}, "RPBE": {"for_electrons": [0.48, 0.62], "for_holes": [1.43, 1.29]}, "TASK": {"for_electrons": [0.75, 0.83], "for_holes": [1.88, 1.8]}, "PBEsol_on_a_finer_k-mesh": {"for_electrons": [0.44, 0.59], "for_holes": [1.39, 1.24]}, "r²SCAN+rVV10_with_spin": {"for_electrons": [0.61, 0.71], "for_holes": [1.62, 1.52]}}, "upward_field_in_the_film_MV_per_cm": {"r²SCAN+rVV10": 0.5, "PBEsol": 0.5, "LDA": 0.4, "RPBE": 0.5, "TASK": 0.3}, "r²SCAN+rVV10_in_the_middle": {"upward_polarisation_of_its_structure_at_no_field_uC_per_cm2": 35.4, "upward_displacement_field_uC_per_cm2": 35.6, "strain_across_the_film_percent": 0.1}, "r²SCAN+rVV10_cation_planes_from_the_bottom": {"height_A": [0.0, 1.95, 4.05, 6.02, 8.11, 10.08, 12.18, 14.14, 16.24, 18.21, 20.31, 22.27, 24.37, 26.34, 28.46, 30.41], "cations'_offset_above_their_layer's_anions_A": [0.11, 0.12, 0.15, 0.13, 0.15, 0.13, 0.15, 0.13, 0.15, 0.13, 0.15, 0.13, 0.14, 0.14, 0.14, 0.14], "that_offset_in_the_bulk_A": [-0.14, -0.13, -0.14, -0.13, -0.14, -0.13, -0.14, -0.13, -0.14, -0.13, -0.14, -0.13, -0.14, -0.13, -0.14, -0.13], "states_at_the_Fermi_level_per_eV_and_cation": [0.097, 0.01, 0.0055, 0.00022, 0.00018, 3.7e-06, 8.9e-06, 1.2e-07, 2.1e-06, 4.4e-08, 3.3e-05, 1.9e-06, 0.00049, 0.00012, 0.011, 0.018], "cations'_mean_Bader_charge_e": [2.19, 1.57, 2.28, 1.56, 2.28, 1.56, 2.28, 1.56, 2.29, 1.56, 2.29, 1.56, 2.28, 1.57, 2.27, 1.51]}, "r²SCAN+rVV10_interfaces": {"bottom": {"outermost_cations_to_the_electrode's_first_plane_A": 2.22, "that_plane's_buckling_A": 0.0, "outermost_non-metals'_heights_beyond_those_cations_A": {"O": [0.1, 0.11]}, "contacts_from_the_film_to_the_electrode": [{"pair": "O–Pd", "per_nm2": 12.7, "shortest_and_mean_A": [2.12, 2.12]}, {"pair": "Ti–Pd", "per_nm2": 25.4, "shortest_and_mean_A": [2.98, 2.98]}], "Bader_charge_of_the_electrode's_nearer_half_e_per_nm2": 0.81, "outermost_non-metals'_mean_Bader_charges_e": {"O": -1.17}, "search": "Of 4 structures relaxed on PET-MAD, no other was distinct and low enough to try in DFT."}, "top": {"outermost_cations_to_the_electrode's_first_plane_A": 2.89, "that_plane's_buckling_A": 0.15, "outermost_non-metals'_heights_beyond_those_cations_A": {"O": [-0.14]}, "contacts_from_the_film_to_the_electrode": [{"pair": "Ba–Pd", "per_nm2": 31.8, "shortest_and_mean_A": [2.97, 3.77]}], "Bader_charge_of_the_electrode's_nearer_half_e_per_nm2": -1.44, "outermost_non-metals'_mean_Bader_charges_e": {"O": -1.23}, "search": "PET-MAD relaxed 4 structures, and DFT tried 2. In J/m² over the chosen one, as the mean of both polarities, they had 0.00, 0.37 in r²SCAN+rVV10, roughly, and 0.00, 0.16 on PET-MAD."}}, "r²SCAN+rVV10_structure": {"formula": "Ba8O24Ti8Pd10", "cell_A": [[3.965, 0.0, 0.0], [0.0, 3.965, 0.0], [0.0, 1.983, 43.125]], "atoms_x_y_z_A": "Pd 1.98 0.00 -6.05; Pd 0.00 1.98 -6.05; Pd 1.98 1.98 -4.17; Pd 0.00 0.00 -4.16; Pd 1.98 0.00 -2.22; Pd 0.00 1.98 -2.22; O 1.98 0.00 -0.11; O 0.00 1.98 -0.10; Ti 1.98 1.98 0.00; O 1.98 1.98 1.83; Ba 0.00 0.00 1.95; O 1.98 0.00 3.91; O 0.00 1.98 3.91; Ti 1.98 1.98 4.05; O 1.98 1.98 5.89; Ba 0.00 0.00 6.02; O 1.98 0.00 7.97; O 0.00 1.98 7.97; Ti 1.98 1.98 8.11; O 1.98 1.98 9.95; Ba 0.00 0.00 10.08; O 1.98 0.00 12.03; O 0.00 1.98 12.03; Ti 1.98 1.98 12.18; O 1.98 1.98 14.01; Ba 0.00 0.00 14.14; O 1.98 0.00 16.10; O 0.00 1.98 16.10; Ti 1.98 1.98 16.24; O 1.98 1.98 18.08; Ba 0.00 0.00 18.21; O 1.98 0.00 20.16; O 0.00 1.98 20.16; Ti 1.98 1.98 20.31; O 1.98 1.98 22.14; Ba 0.00 0.00 22.27; O 1.98 0.00 24.23; O 0.00 1.98 24.23; Ti 1.98 1.98 24.37; O 1.98 1.98 26.20; Ba 0.00 0.00 26.34; O 1.98 0.00 28.32; O 0.00 1.98 28.32; Ti 1.98 1.98 28.46; O 1.98 1.98 30.27; Ba 0.00 0.00 30.41; Pd 1.98 1.98 33.22; Pd 0.00 0.00 33.38; Pd 1.98 0.00 35.19; Pd 0.00 1.98 35.19"}}, "notes_on_the_results": {"doubts": ["With the film polarised downwards, it didn't keep its starting state throughout. Its polarisation reversed."]}, "run_times": ["r²SCAN+rVV10 relaxation of the film's bulk crystal in VASP (5 atoms): 494 s on 32 vCPUs (AMD EPYC).", "r²SCAN+rVV10, PBEsol, LDA, RPBE, TASK band edges of the film's bulk crystal in VASP (5 atoms): 51 s on 32 vCPUs (AMD EPYC).", "HSE06 band edges of the film's bulk crystal in VASP (5 atoms): 881 s on 32 vCPUs (AMD EPYC).", "r²SCAN+rVV10 Berry phases and PBEsol optical permittivity of the film's bulk crystal in VASP (5 atoms): 1,003 s on 32 vCPUs (AMD EPYC).", "r²SCAN+rVV10 relaxation of an electrode's bulk crystal in VASP (4 atoms): 240 s on 16 vCPUs (AMD EPYC).", "search for an interface's structure with the learned potential PET-MAD, 4 runs (27 to 28 atoms): 23 to 27 s each on 8 vCPUs (AMD EPYC).", "first relaxation of a capacitor with the learned potential PET-MAD, 4 runs (32 to 50 atoms): 11 to 15 s each on 8 vCPUs (AMD EPYC, Intel Xeon).", "r²SCAN+rVV10 relaxation of a capacitor in VASP, with steps from PET-MAD, 4 runs (32 to 50 atoms): 321 to 2,254 s each on 32 vCPUs (AMD EPYC, Intel Xeon).", "r²SCAN+rVV10 single point of a capacitor in VASP, with Bader charges by critic2, 2 runs (50 atoms): 401 to 439 s each on 32 vCPUs (AMD EPYC).", "PBEsol, LDA, RPBE single points of a capacitor in VASP, 2 runs (50 atoms): 406 to 536 s each on 32 vCPUs (AMD EPYC).", "PBEsol single point of a capacitor in VASP, 2 runs (50 atoms): 336 to 372 s each on 32 vCPUs (AMD EPYC).", "r²SCAN+rVV10 single point of a capacitor with spin in VASP, 2 runs (50 atoms): 1,114 to 1,125 s each on 32 vCPUs (AMD EPYC, Intel Xeon).", "TASK single point of a capacitor in VASP, 2 runs (50 atoms): 605 to 652 s each on 32 vCPUs (AMD EPYC, Intel Xeon).", "r²SCAN+rVV10 band edges and Berry phase of a crystal that repeats the film's middle in VASP, 2 runs (5 atoms): 108 to 114 s each on 32 vCPUs (AMD EPYC)."]}